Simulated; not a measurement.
{"formula": "K(O2)F2", "space_group": "C2/m", "property": "altermagnetism and spin splitting", "method": {"name": "r²SCAN+rVV10", "program": "dft", "known_error": "Its classing of a given order agreed with a second analysis for all 137 antiferromagnets in our tests, so it is as sure as the calculated order and structure."}, "notes": ["The remaining notes are on the crystal's structure and ground state.", "Where the moments lie on non-metals, the gap in r²SCAN+rVV10 can be far narrower than a hybrid functional's.", "r²SCAN+rVV10 can choose the wrong magnetic order, or give one to a crystal that really has none."], "values": {"is_altermagnet": false, "largest_spin_moment_within_a_sphere_μB": 0.31}, "structure": {"cell": {"a": 6.445, "b": 4.005, "c": 6.297, "beta": 79.12}, "sites": [["K", "2a", 0, 0, 0], ["O", "4i", 0.409, 0, 0.507], ["F", "4i", 0.302, 0, 0.2189]], "relaxed_in": "r²SCAN+rVV10", "starting_structure": "a calculated one from the Alexandria database"}, "ground_state": {"method": "r²SCAN+rVV10", "program": "dft", "energy_above_hull_meV_per_atom": 54, "magnetic_order": "antiferromagnetic"}, "notes_on_the_results": {"notes": ["In the calculated order, spins are parallel out to 1.16 Å, and opposed in all of the O–O pairs at 2.88 Å and in all at 3.79 Å. The real crystal's pattern can be another.", "It isn't an altermagnet, since a translation takes one spin's atoms to the other's, which makes the two spins' bands the same at every k-point. None of the orders that were searched is one."]}}